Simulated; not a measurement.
{"formula": "Mn2Rh3In", "space_group": "Cmmm", "property": "electric field gradients and quadrupole couplings", "method": {"name": "r²SCAN", "program": "dft", "known_error": "In our tests on 74 crystals, none a known magnet or with a U, 83 quadrupole couplings lay typically 10% from the measured ones, but small ones can be far off, and in four salts with nearly degenerate d orbitals Fe's Mössbauer splittings were mostly 1.6 to 3 times too large."}, "notes": ["The gradients are for atoms at rest. Vzz is the tensor's principal value of largest size. A coupling is the size of eQVzz/h, for the isotope's tabulated quadrupole moment Q (Stone, IAEA, INDC(NDS)-0833, 2021). A site's number counts its element's sites in the structure's order.", "Spin–orbit coupling is left out, which can move the gradients at and beside In. In our tests it moved some heavy elements' by next to nothing, and Bi's in Bi₂Se₃ by over half.", "The gradients are those of the magnetic state, whose order, uneven filling of the orbitals or slight distortion can give a site a gradient or an asymmetry that the structure's symmetry forbids. Where it makes a site's atoms differ, the largest is given. An NQR line leaves out the hyperfine field of that order, which would split it.", "The remaining notes are on the crystal's structure and ground state.", "r²SCAN can give a metal moments that are too large, or that the real one lacks, and can choose the wrong order.", "r²SCAN's large moments on Mn made several metals' volumes over 5% too large in our tests."], "caution": "Some of these results are doubtful; see the notes after them.", "values": {"sites": {"Mn": {"Vzz_1e21_V_per_m2": 0.73, "asymmetry": 0.77, "isotope": "55Mn", "quadrupole_coupling_size_MHz": 5.8, "highest_NQR_line_MHz": 1.59}, "Rh1": {"Vzz_1e21_V_per_m2": 1.24, "asymmetry": 0.41}, "Rh2": {"Vzz_1e21_V_per_m2": -0.89, "asymmetry": 0.53}, "In": {"Vzz_1e21_V_per_m2": 3.1, "asymmetry": 0.65, "Vzz_axis": "along c", "isotope": "115In", "quadrupole_coupling_size_MHz": 57.9, "highest_NQR_line_MHz": 9.32}}}, "structure": {"cell": {"a": 4.343, "b": 13.065, "c": 3.151}, "sites": [["Mn", "4i", 0, 0.331, 0], ["Rh", "2c", 0.5, 0, 0.5], ["Rh", "4j", 0, 0.1701, 0.5], ["In", "2a", 0, 0, 0]], "relaxed_in": "r²SCAN", "starting_structure": "a calculated one from the Alexandria database"}, "ground_state": {"method": "r²SCAN", "program": "dft", "energy_above_hull_meV_per_atom": 17, "magnetic_order": "antiferromagnetic"}, "notes_on_the_results": {"notes": ["By Löwdin's projections, In's p orbital along the axis of Vzz holds 0.71 electrons, and the two across it 0.84 each on average. These counts move charge from anions to cations, so they compare only between sites with like neighbours, and to about 0.03 electron. In our tests an imbalance of under 0.2 electron followed the gradient poorly.", "At Mn, Rh1 and Rh2, a coarser mesh of k-points may change the gradient by up to a quarter, or by 0.04 × 10²¹ V/m² where it is small."]}, "run_times": {"this_property": ["r²SCAN single point with electric field gradients, 2 runs (12 atoms, spin-polarised): 21 s (486 k-points) and 38 s (1,056 k-points) on 16 vCPUs (AMD EPYC).", "r²SCAN single point (12 atoms, 486 k-points, spin-polarised): 32 s on 16 vCPUs (Intel Xeon).", "Together these used 24 vCPU-minutes."]}}